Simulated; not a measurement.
{"formula": "BaMgIrO6", "space_group": "P312", "property": "a calculation that gave no result", "of": {"calculation": "magnetocrystalline anisotropy", "settings": {"functional": "r2SCAN", "self-consistent": false}}, "method": {"name": "magnetocrystalline anisotropy, for the crystal as relaxed in r²SCAN", "program": "dft"}, "notes": ["The remaining notes are on the crystal's structure and ground state.", "With spin–orbit coupling a gap in r²SCAN is usually too narrow, so it needn't be nearer the real one than the gap without.", "The magnetic orders were compared without spin–orbit coupling, which is strong on Ir, and can change which is lowest.", "r²SCAN can choose the wrong magnetic order, or give one to a crystal that really has none."], "caution": "The crystal's structure or ground state is in some doubt; see the notes after the results.", "structure": {"cell": {"a": 5.275, "c": 5.582}, "sites": [["Ba", "1a", 0, 0, 0], ["Mg", "1d", "1/3", "2/3", 0.5], ["Ir", "1f", "2/3", "1/3", 0.5], ["O", "6l", 0.4047, 0.0252, 0.6942]], "relaxed_in": "r²SCAN", "starting_structure": "a calculated one from the Alexandria database"}, "ground_state": {"method": "r²SCAN", "program": "dft", "energy_above_hull_meV_per_atom": 162, "magnetic_order": "antiferromagnetic"}, "notes_on_the_results": {"notes": ["The anisotropy is not settled, since second variation couldn't be solved, and self-consistent runs alone aren't made for an order of so low a symmetry. The finest k-mesh has 75 points, with a smearing of 0.05 eV.", "The remaining notes are on the crystal's structure and ground state.", "Without a U, the gap in r²SCAN of a compound with moments on an open d shell can be several times too narrow."]}, "run_times": {"this_calculation": ["r²SCAN single point with force-theorem magnetic anisotropy, stopped by an error (18 atoms, 75 k-points, spin-polarised): 73 s on 16 vCPUs (Intel Xeon).", "r²SCAN single point (18 atoms, 75 k-points, spin-polarised): 27 s on 16 vCPUs (Intel Xeon).", "pymatgen, Ewald sums of magnetic dipoles: 1 s on 4 vCPUs (Intel Xeon).", "Together these used 27 vCPU-minutes."]}}